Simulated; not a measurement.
{"formula": "VCr2B2", "space_group": "P4/mbm", "property": "relaxed structure and formation energy", "method": {"name": "r²SCAN", "program": "dft", "known_error": "On alloys and other crystals with few anions or none in our tests, it missed measured formation enthalpies by 0.05 eV per atom and volumes by 1.5% on average. Its competing phases and elements may have used any of our builds. Put on one zero, their energies agreed within 0.13 meV per atom in nine of ten, but about one magnetic run in fifty ended in another state."}, "notes": ["A learned potential took the relaxation's first steps, and DFT finished it. No distortion of lower symmetry was looked for, except any that an order of spins or orbitals brings, so the crystal may be unstable against one.", "The hull is built from a list of measured and predicted phases of these elements, in the same method. Most of those were relaxed by a learned potential and then loosely by DFT, which in a few left the potential's cell as it was.", "In our tests the cohesive energies of 22 transition metals missed by 0.4 eV per atom on average, and a compound carries its elements' errors in proportion.", "The states at the Fermi level are averaged over about 0.1 eV.", "The formation energy is relative to bcc V, antiferromagnetic bcc Cr and α-rhombohedral B.", "Our list of phases has no other structure of this formula, so none was compared.", "r²SCAN puts the magnetic metals Cr, Fe and Co too low in energy beside many of their compounds, so one that has been made can seem unstable, most of all where that element is among its competing phases. In our tests, the formation energies of CoSb, Co₂P, Zr₂Co, HfCo₂, FeGe, FeSi and Cr₃Si lay about 0.1 to 0.2 eV per atom above measured ones, but those of Pt's alloys with Cr or Fe (CrPt₃, FePt, FePt₃ and Fe₃Pt) lay about as far below."], "values": {"formation_energy_eV_per_atom": -0.453, "energy_above_hull_meV_per_atom": 83, "cohesive_energy_eV_per_atom": 5.26, "band_gap_eV": 0.0, "states_at_fermi_level_per_eV_per_atom": 0.58, "unenhanced_sommerfeld_coefficient_mJ_per_K2_per_mol_of_atoms": 1.37, "density_g_per_cm3": 6.44, "volume_Å3_per_atom": 9.1, "magnetic_order": "none", "dimensions_of_bonding": 3, "is_polar": false, "nearest_neighbours_Å": {"B–B": 1.79, "Cr–B": 2.2, "V–B": 2.26}, "neighbours": {"V": "4 B at 2.26 Å, 8 Cr at 2.52 Å and 2 V at 2.89 Å", "Cr": "6 B (2 at 2.20 and 4 at 2.21 Å), 4 V at 2.52 Å and 7 Cr (1 at 2.82, 2 at 2.89 and 4 at 2.92 Å)", "B": "1 B at 1.79 Å, 6 Cr (2 at 2.20 and 4 at 2.21 Å) and 2 V at 2.26 Å"}, "lowest_mixture_of_other_formulas": [{"formula": "CrB", "space_group": "I4_1/amd", "share_of_atoms": 0.4, "formation_energy_eV_per_atom": -0.424, "structure_is_from": "the Materials Project"}, {"formula": "VB", "space_group": "Cmcm", "share_of_atoms": 0.4, "formation_energy_eV_per_atom": -0.917, "structure_is_from": "the Materials Project"}, {"formula": "Cr", "share_of_atoms": 0.2}], "energy_above_that_mixture_meV_per_atom": 83}, "structure": {"cell": {"a": 5.616, "c": 2.886}, "sites": [["V", "2a", 0, 0, 0], ["Cr", "4h", 0.1776, 0.6776, 0.5], ["B", "4g", 0.387, 0.887, 0]], "relaxed_in": "r²SCAN", "before_relaxation": {"source": "a calculated one from the Open Quantum Materials Database", "space_group": "P4/mbm", "cell": {"a": 5.632, "c": 2.892}, "sites": [["V", "2a", 0, 0, 0], ["Cr", "4h", 0.1778, 0.6778, 0.5], ["B", "4g", 0.3874, 0.8874, 0]]}}, "notes_on_the_results": {"notes": ["No lower state came from starting with parallel or opposed spins."]}, "run_times": {"relaxation_and_ground_state": ["The learned potential PET-OMat, first guess at the structure, which DFT may not use (10 atoms): 12 s on 4 vCPUs (AMD EPYC).", "r²SCAN single point, 11 runs: from 7 s (10 atoms, 350 k-points, light settings) to 24 s (20 atoms, 192 k-points, spin-polarised, light settings) on 4 vCPUs (AMD EPYC), summing to 2.6 min.", "r²SCAN single point, 4 runs (20 atoms, 192 k-points, spin-polarised, light settings): 10 to 14 s each on 16 vCPUs (AMD EPYC), summing to 46 s.", "r²SCAN relaxation (10 atoms, 400 k-points, 4 steps): 12 s on 4 vCPUs (AMD EPYC).", "r²SCAN relaxation, 2 runs (10 atoms, 350 k-points, spin-polarised, 7 steps): 9 to 15 s each on 16 vCPUs (AMD EPYC).", "r²SCAN single point, 5 runs (spin-polarised, light settings): from 25 s to 2.4 min (both of those: 10 atoms, 300 k-points) on 4 vCPUs, summing to 8.0 min.", "r²SCAN single point with band energies (10 atoms, 450 k-points, bands at 237 k-points): 6 s on 16 vCPUs (AMD EPYC).", "Together these used 65 vCPU-minutes."]}}